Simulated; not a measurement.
{"formula": "Li2Tl2IrO6", "space_group": "C2/m", "property": "band gap", "method": {"name": "HSE06, without phonons or spin–orbit coupling", "program": "dft", "known_error": "In our tests HSE06 and r²SCAN disagreed on which magnets are half-metals, as on Co₂MnSi and Co₂FeSi, and we have no test of one spin's gap against measurement."}, "notes": ["HSE06 exaggerates a metal's splitting of the spins, and can make a half-metal of one that really has no such gap, or no moments.", "The calculation keeps the crystal's symmetry, so it could miss a gap that needs orbitals or charges to order, or atoms to pair.", "Spin–orbit coupling, which is left out, can open a gap in a partly filled 4d or 5d shell.", "An atomic sphere holds only a third to three quarters of a 4d or 5d ion's spin.", "The remaining notes are on the crystal's structure and ground state.", "Without a U, r²SCAN can turn an insulating oxide or halide with moments into a metal.", "The magnetic orders were compared without spin–orbit coupling, which is strong on Ir, and can change which is lowest.", "r²SCAN can give a metal moments that are too large, or that the real one lacks, and can choose the wrong order."], "caution": "The crystal's structure or ground state is in some doubt; see the notes after the results.", "values": {"band_gap_eV": 0.0, "gap_of_one_spin_eV": 1.61, "sizes_of_the_largest_moments_within_atomic_spheres_μB": {"Ir": 0.55}}, "structure": {"cell": {"a": 5.807, "b": 10.039, "c": 5.071, "beta": 104.67}, "sites": [["Li", "4g", 0, 0.1241, 0], ["Tl", "4h", 0, 0.3363, 0.5], ["Ir", "2c", 0, 0, 0.5], ["O", "4i", 0.2271, 0, 0.2725], ["O", "8j", 0.1856, 0.1445, 0.7187]], "relaxed_in": "r²SCAN", "starting_structure": "a calculated one from the Alexandria database"}, "ground_state": {"method": "r²SCAN", "program": "dft", "energy_above_hull_meV_per_atom": 66, "band_gap_eV": 0.0, "band_gap_with_spin_orbit_eV": 0.0, "magnetic_order": "ferromagnetic", "kind_of_order_is_decided_in_this_method": false}, "notes_on_the_results": {"notes": ["It is a half-metal in HSE06: the majority spin has a gap of 1.61 eV, with the Fermi level about 0.7 eV above the gap's lower edge.", "In r²SCAN it is a half-metal too.", "The remaining notes are on the crystal's structure and ground state.", "The magnetic order is undecided, since the lowest states are too close to rank with confidence.", "The ground state's Fermi level lies about 0.3 eV below a gap of about 0.3 eV, with 1 hole between them for every 11 atoms."]}, "run_times": {"this_property": ["HSE06 single point with band energies, 2 runs (11 atoms, 108 k-points, bands at 14 k-points, spin-polarised): 36 to 63 s each on 16 vCPUs.", "PBEsol+U single point, 3 runs (11 atoms, 3×3×3 k-mesh, spin-polarised): 6 to 33 s each on 4 vCPUs (Intel Xeon), summing to 49 s.", "PBEsol+U search for the lowest filling of the orbitals (11 atoms, 3×3×3 k-mesh, spin-polarised, light settings): 3.0 min on 4 vCPUs (Intel Xeon).", "PBEsol+U single point, 3 runs (11 atoms, 3×3×3 k-mesh, spin-polarised): 7 to 8 s each on 4 vCPUs (Intel Xeon), summing to 23 s.", "Together these used 43 vCPU-minutes."]}}